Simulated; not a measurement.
{"formula": "SbAs", "space_group": "R3m", "property": "relaxed structure and ground state", "method": {"name": "r²SCAN+D4", "program": "dft", "in_general": "The crystal is relaxed with density functional theory in a plane-wave PAW code, using r²SCAN+D4, with spin. That is r²SCAN, a meta-GGA functional, with the D4 correction for dispersion forces. DFT starts from a learned potential's guess (PET-MAD or PET-OMat) where that lies near the starting structure, and from the starting structure too where the guess goes far. A few collinear magnetic orders are tried wherever a moment survives, and the relaxation keeps the starting symmetry unless such an order lowers it. All this is at 0 K, for perfectly ordered crystals, without zero-point energy, spin–orbit coupling or a Hubbard U. D4 adds an attraction between pairs of atoms, whose strength goes by their elements, their numbers of neighbours and their estimated charges, and a term for triples. For many elements the pairs' strength can change abruptly with the number of neighbours, which put steps of up to 40 meV per atom in the energies of their measured crystals as we scaled the cells. Such steps turned up with Be, Na, Mg, K, Ca, Cr, Mn, Fe, Co, Ni, Rb, Sr, Tc, Ru, Pd, In, Sn, Cs, Ba, Eu, Re, Os, Tl and Pb, though seldom with some of them. Smaller ones, of up to about 7 meV per atom, also turned up with some of the other elements, most often Mo and W.", "caveats": ["SbAs is usually described with Sb and As sharing the one site of arsenic's structure. This is an ordered model of it, in R3m."]}, "values": {"volume_Å3_per_atom": 25.93, "density_g_per_cm3": 6.3, "formation_energy_eV_per_atom": -0.008, "band_gap_eV": 0.0, "magnetic_order": "none"}, "structure": {"cell": {"a": 4.053, "c": 10.937}, "sites": [["Sb", "3a", 0, 0, 0.232], ["As", "3a", 0, 0, 0.7718]], "relaxed_in": "r²SCAN+D4", "starting_structure": "a guess, made by ordering Sb and As on the sites of arsenic's structure, in the cell of an entry of the Crystallography Open Database", "before_relaxation": {"space_group": "R3m", "cell": {"a": 4.025, "c": 10.837}, "sites": [["Sb", "3a", 0, 0, 0.232], ["As", "3a", 0, 0, 0.768]]}}, "notes_on_the_results": {"notes": ["Relaxed SbAs: space group R3m, 2 atoms in the primitive cell, 25.93 Å³ per atom, 6.30 g/cm³", "Neighbours: Sb has 6 As (3 at 2.72 and 3 at 3.25 Å). As has 6 Sb (3 at 2.72 and 3 at 3.25 Å).", "The strongest bonds, judged by their lengths, form layers, but the longer bonds between those, of which the shortest is Sb–As at 3.25 Å, add up to enough for the network to count as three-dimensional. They wouldn't if all were about 0.1 Å longer, so calling it three-dimensional says little about how firmly the layers hold.", "Formation energy: −0.008 eV per atom, from rhombohedral Sb (space group R-3m) and grey As (space group R-3m).", "Magnetism: no moments survive from a start with parallel spins.", "Band gap (r²SCAN+D4): none, as the valence and conduction bands overlap, by at least 0.56 eV. The density of states at the Fermi level, averaged over about 0.1 eV, is 0.09 per eV per atom."]}, "run_times": {"this_calculation": ["The learned potential PET-MAD, first guess at the structure, which DFT may not use (2 atoms): 29 s on 4 vCPUs (AMD EPYC).", "r²SCAN+D4 single point, 3 runs (2 atoms): from 3 s (6×6×6 k-mesh, light settings) to 9 s (196 k-points, spin-polarised) on 4 vCPUs, summing to 16 s.", "r²SCAN+D4 relaxation, 3 runs (2 atoms): from 9 s (7×7×7 k-mesh, 7 steps) to 19 s (16×16×16 k-mesh, 6 steps) on 4 vCPUs, summing to 43 s.", "r²SCAN+D4 single point with band energies, 4 runs (2 atoms, 1,024 k-points): from 4 s (bands at 56 k-points) to 14 s (bands at 1,486 k-points) on 4 vCPUs (AMD EPYC), summing to 31 s.", "Together these used 7.9 vCPU-minutes."]}}